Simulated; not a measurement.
{"formula": "NiPtZnAl", "space_group": "F-43m", "property": "orbital make-up of the electronic states", "method": {"name": "r²SCAN, with Löwdin's projections of the states", "program": "our DFT code", "known_error": "In our tests on 61 crystals, our DFT code and VASP agreed within 0.05 eV on a centre and 1 point on a share nine times in ten, but another choice of orbitals often changes a share by 10 to 60% of itself, and typically moves a centre by 0.1 eV, or by 0.3 for an early metal's d and 0.7 for a metal's p."}, "notes": ["Our DFT code projects the states on free atoms' orbitals, made orthogonal by Löwdin's method, and our own script averages over energy, so counts and shares are approximate.", "A shell's centre is the mean energy of the middle 80% of its filled states, over all its element's atoms, and its marks are the means around their 10% and 90% points. Its count includes its share of the bonds, so a formally empty shell has one too.", "In our tests against measurement (in arXiv:1505.05245 and arXiv:2007.11150), r²SCAN put the d states of Zn and Cd 1.6 to 3.2 eV too high.", "Energies are from the Fermi level, and states are counted down to −12 eV, or −17 for Zn 3d and Al 3p. A shell may have gaps between its marks, so its centre is a mean and needn't be a level. Weight in a distant band can pull a mark far out, and the centre too.", "Densities of states are of both spins, and are converged to about 5%, except beside narrow peaks and in dips. Those at the Fermi level are averaged over about 0.1 eV, so beside a steep edge they take in its tail.", "The rest of the states lies in shells that aren't named, such as most elements' outer s, or in no orbital, as between the atoms. Most metals' empty p shells aren't projected on, so their neighbours' counts and shares take in part of that weight.", "These states are calculated without spin–orbit coupling, which would split Pt 5d."], "structure": {"cell": {"a": 5.936}, "sites": [["Ni", "4a", 0, 0, 0], ["Pt", "4b", 0.5, 0.5, 0.5], ["Zn", "4c", 0.25, 0.25, 0.25], ["Al", "4d", 0.75, 0.75, 0.75]], "relaxed_in": "r²SCAN", "starting_structure": "a calculated one from the Alexandria database"}, "values": {"filled_shells": {"Ni 3d": {"electrons_per_atom": 9.0, "centre_eV": -1.85, "lower_mark_eV": -3.4, "upper_mark_eV": -0.9}, "Pt 5d": {"electrons_per_atom": 9.2, "centre_eV": -4.33, "lower_mark_eV": -6.7, "upper_mark_eV": -2.1}, "Zn 3d": {"electrons_per_atom": 10.0, "centre_eV": -7.75, "lower_mark_eV": -8.1, "upper_mark_eV": -6.5}, "Al 3p": {"electrons_per_atom": 2.7, "centre_eV": -4.56, "lower_mark_eV": -8.4, "upper_mark_eV": -1.1}}, "states_at_the_fermi_level_per_eV_per_atom": 0.44, "mean_states_per_eV_per_atom_in_ranges_from_the_fermi_level": {"−1.5 to 0 eV": 0.51, "−0.3 to 0 eV": 0.55, "0 to 0.3 eV": 0.4, "0 to 1.5 eV": 0.3}, "shares_at_the_fermi_level_percent": {"Ni 3d": 40, "Al 3p": 21, "Pt 5d": 17, "Zn 3d": 1, "the rest": 21}, "states_at_the_fermi_level_per_eV_per_atom_of_its_element": {"Ni 3d": 0.71, "Pt 5d": 0.3, "Zn 3d": 0.01, "Al 3p": 0.37}}, "ground_state": {"method": "r²SCAN", "program": "our DFT code", "energy_above_hull_meV_per_atom": 31, "magnetic_order": "none"}, "notes_on_the_results": {"notes": ["Within 1.5 eV of the Fermi level the density of states, per eV and atom and averaged over about 0.1 eV, is highest (1.96) at the lower end of that range. Within 1.5 eV of the Fermi level it is lowest (0.20) at −0.75 eV."]}, "run_times": {"this_property": ["Our DFT code, r²SCAN single point with density of states (4 atoms, 10×10×10 k-mesh, 19×19×19 k-mesh for the density of states): 16 s on 4 vCPUs (AMD EPYC)."]}}